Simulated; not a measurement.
{"material": "amorphous TiO₂", "defect": "W in place of Ti", "method": "These results are calculated by density functional theory, in the hybrid HSE06 unless a key names another functional. The film is modelled by 6 periodic cells, with no surface, which were chosen from 8 for a low energy and a wide gap. First the learned potential PET-MAD-S 1.6 quenched them from the melt at about 50 K/ps, with springs to keep hot anions from pairing. r²SCAN then aged each by keeping whichever of over 100 local disturbances lowered it, and r²SCAN+rVV10 relaxed it to zero stress. Plain r²SCAN then relaxed its atoms once more. Each site is a random Ti atom of a cell. The film only relaxes about the defect, and isn't melted or annealed with it, so an impurity that was there during growth may be bonded otherwise. Our plane-wave PAW DFT code relaxed each charge at fixed volume and spin, first in r²SCAN (500 eV) from distorted starts and from the neighbouring charges' structures, and then in HSE06 (450 eV) from the best of those, at Γ. Spin–orbit coupling and zero-point motion are left out. Charged cells have Kumagai and Oba's correction, and vertical levels that of Gake et al., both in our own code, with the film's dielectric constants from perturbation theory in r²SCAN, at Γ in one to three of its cells.", "known_error": "In our tests, mostly on vacancies, H and main-group guests in oxides and nitrides, a site's thermodynamic level in HSE06 moved by 0.05 eV in VASP at the same structures (root mean square), by 0.2 in a cell four times as large, and by 0.2 with 60% more starts, which moved a mean of six sites by 0.1. Most hardly moved, and a few by 1 eV or more. Those starts moved HSE06's vertical levels by 0.4 eV, and formation energies in both HSE06 and r²SCAN by 0.2, apart from two sites in Si₃N₄. Where we compared them, HSE06's gaps of such cells lay from about 1.5 eV under measured ones (SiO₂ and AlN) to about 1 over (Nb₂O₅), so whether a level near an edge is in a real film's gap isn't settled.", "check_against_measurements": "In HSE06, eleven vertical levels in amorphous oxides were 0.9 eV from measured absorption, photoemission and detrapping energies (root mean square), which misses our bar of 0.6, though an absorption also has the attraction that these leave out. The error in a change was 1.2 eV, against 2.1 for predicting none. HSE06's thermodynamic levels in two silicate glasses failed against redox potentials in melts: under 80% of pairs were in order, and changes were worse than predicting none. A melt compensates each charge and these cells don't, and the errors follow the defect's charge, by about 1 eV for each unit.", "definitions": "A level is the Fermi level at which two relaxed charges are equal in energy, whatever barrier lies between them. A vertical level keeps the atoms of its first charge, and has no attraction between electron and hole. Each method's edges are its own highest filled and lowest empty levels of the same cell with nothing added. They can be tail states, and they and the film's own traps can lie on the miscoordinated atoms that a fast quench leaves. U is the level at which a charge gains an electron less that at which it loses one. It is given only at sites where every carrier is on or beside the defect, and the spin on the W changes in both steps with no bond between anions made or broken, so its mean needn't be the difference of the mean levels. A carrier counts as spread if under about half of it lies in a sphere of 15 atoms' volume. So small a cell can't hold a shallow, hydrogen-like state. A state with no unpaired electron is spin-restricted. Each method has its own state of each charge, which is the lowest that it found, except that one with a spread carrier has to be 0.7 eV lower to count, and one with a carrier trapped elsewhere 0.5 eV. Charges that weren't tried can be lower, as the film itself can trap further carriers. A bond is any contact within 0.45 Å of the covalent radii's sum that no third atom bridges at over 80°. Formation energies have the Fermi level at the method's own valence edge, and exchange atoms with bcc W and ω-Ti. They leave out what the glass itself gained, where undoing the defect shows a gain. If the W held all the change, its formal valence would be the charge plus 4. An atom's spin or share is that in its Voronoi cell.", "charges_tried": ["+2", "+1", "0", "−1"], "site": "6 of 6", "place_angstrom": [5.65, 1.98, 4.56], "bonds_of_the_Ti_that_was_there_in_r2scan": "O at 1.91, O at 1.94, O at 1.96, O at 1.97, O at 1.99, O at 2.05, O at 2.52 Å", "the_host_cells_atoms_by_number_of_bonds_in_r2scan": {"O": {"2": 15, "3": 45, "4": 12}, "Ti": {"5": 8, "6": 23, "7": 5}}, "structure_before_relaxing_made_from_the_r2scan_host": {"lattice_angstrom": [[10.582, -0.169, -0.152], [-0.168, 10.951, 0.12], [-0.153, 0.122, 10.548]], "positions_angstrom": {"O1": [-0.01, 3.15, 8.22], "O2": [9.37, 5.27, 8.88], "O3": [4.66, -0.02, 1.69], "O4": [3.52, 3.83, 6.7], "O5": [1.16, 2.45, 2.52], "O6": [7.96, 3.39, 7.78], "O7": [9.93, 7.89, 6.51], "O8": [0.43, 7.26, 8.75], "O9": [1.83, 9.92, 9.15], "O10": [1.32, 9.81, 6.56], "O11": [4.61, 10.17, 10.16], "O12": [5.74, 5.97, 4.16], "O13": [5.62, 3.78, 8.56], "O14": [8.03, 3.57, 0.27], "O15": [0.67, 0.61, 4.63], "O16": [9.16, 1.46, 3.09], "O17": [7.42, 1.65, 5.21], "O18": [1.47, 5.74, 0.22], "O19": [4.72, 2.76, 0.78], "O20": [10.18, -0.33, 0.87], "O21": [1.76, 2.77, 5.14], "O22": [5.36, 8.09, 8.54], "O23": [0.26, 4.29, 3.61], "O24": [9.64, 9.71, 8.53], "O25": [5.68, 10.99, 4.35], "O26": [4.63, 3.5, 3.89], "O27": [6.1, 4.71, 1.46], "O28": [6.47, 1.17, 0.17], "O29": [2.71, 4.11, 1.88], "O30": [10.23, 8.82, 3.35], "O31": [8.55, 1.42, 9.38], "O32": [7.33, 10.29, 2.22], "O33": [3.77, 10.02, 7.43], "O34": [6.11, 7.77, 0.71], "O35": [7.59, 6.44, 2.45], "O36": [2.42, 8.8, 2.45], "O37": [0.41, 1.0, 9.59], "O38": [1.6, 11.02, 2.26], "O39": [7.51, 7.66, 5.13], "O40": [1.88, 4.78, 8.23], "O41": [8.64, 7.13, 0.03], "O42": [3.81, 5.35, 9.89], "O43": [2.73, 7.62, 7.74], "O44": [9.64, 6.5, 4.27], "O45": [8.19, 5.31, 6.35], "O46": [0.36, 5.3, 6.32], "O47": [4.0, 1.53, 8.75], "O48": [7.36, 9.68, 10.12], "O49": [9.75, 5.23, 1.09], "O50": [1.84, 1.57, 7.21], "O51": [6.51, 9.68, 6.74], "O52": [2.88, 5.04, 4.55], "O53": [3.11, 10.13, 4.9], "O54": [6.7, 5.86, 9.69], "O55": [5.56, 5.92, 6.8], "O56": [6.58, 1.99, 2.82], "O57": [8.51, 10.13, 4.84], "O58": [3.34, 1.38, 3.77], "O59": [4.65, 8.32, 5.73], "O60": [1.79, 7.45, 5.09], "O61": [7.66, 7.31, 7.89], "O62": [5.93, 3.48, 5.94], "O63": [0.57, 8.12, 0.8], "O64": [5.29, 8.68, 2.81], "O65": [2.96, 7.82, 10.3], "O66": [0.15, 3.09, 0.41], "O67": [2.66, 1.29, 0.13], "O68": [7.97, 4.11, 4.16], "O69": [9.87, 2.75, 5.64], "O70": [4.68, 1.25, 6.09], "O71": [1.31, 6.26, 2.64], "O72": [4.0, 6.35, 1.9], "Ti73": [6.78, 5.05, 8.0], "Ti74": [7.83, 5.43, 0.76], "Ti75": [2.17, 0.76, 5.47], "Ti76": [6.95, 7.91, 9.56], "Ti77": [10.16, 6.58, 10.28], "Ti78": [2.37, 7.3, 1.41], "Ti79": [6.58, 2.72, 1.18], "Ti80": [0.74, 4.36, 1.75], "Ti81": [4.63, 4.91, 5.28], "Ti82": [11.09, 9.3, 1.92], "Ti83": [7.84, 5.87, 4.22], "Ti84": [0.95, 1.36, 0.87], "Ti85": [4.27, 4.63, 0.94], "Ti86": [-0.04, 2.32, 4.13], "Ti87": [3.79, 9.01, 8.99], "Ti88": [0.86, 6.01, 4.39], "Ti89": [5.02, 10.27, 5.98], "Ti90": [7.78, 0.33, 3.63], "Ti91": [4.69, 2.73, 7.41], "Ti92": [8.13, 3.26, 5.85], "Ti93": [9.2, 3.14, 9.23], "Ti94": [3.24, 10.59, 3.04], "Ti95": [9.7, 6.07, 7.18], "Ti96": [6.29, 7.83, 6.63], "Ti97": [2.78, 3.29, 3.62], "Ti98": [9.21, 8.47, 4.88], "Ti99": [4.68, 1.02, -0.04], "Ti100": [2.35, 6.23, 9.11], "Ti101": [1.21, 3.59, 6.98], "Ti102": [0.48, 9.05, 8.02], "Ti103": [9.09, -0.21, 9.76], "Ti104": [2.06, 0.79, 8.9], "Ti105": [2.75, 8.54, 6.1], "Ti106": [5.65, 6.99, 2.47], "Ti107": [5.99, 9.63, 1.24], "W108": [5.65, 1.98, 4.56]}}, "gap_in_hse06_ev": 4.19, "gap_in_r2scan_ev": 2.93, "levels": [{"charges": "+2/+1", "above_valence_edge_in_hse06_ev": 3.21, "below_conduction_edge_in_hse06_ev": 0.97, "above_valence_edge_in_r2scan_ev": 2.53}, {"charges": "+1/0", "above_valence_edge_in_hse06_ev": 3.52, "below_conduction_edge_in_hse06_ev": 0.66, "above_valence_edge_in_r2scan_ev": 2.97}, {"charges": "0/−1", "above_valence_edge_in_hse06_ev": 3.51, "below_conduction_edge_in_hse06_ev": 0.68, "above_valence_edge_in_r2scan_ev": 2.73, "notes_on_hse06": ["Here a carrier lies mainly on the film's atoms beyond the defect's first neighbours at charge −1, in a trap that the film has anyway or that the defect made."]}, {"charges": "+1/−1", "above_valence_edge_in_hse06_ev": 3.52, "below_conduction_edge_in_hse06_ev": 0.67, "above_valence_edge_in_r2scan_ev": 2.85, "notes_on_hse06": ["Here a carrier lies mainly on the film's atoms beyond the defect's first neighbours at charge −1, in a trap that the film has anyway or that the defect made."]}], "vertical_levels": [{"from_charge": "+2", "to_charge": "+1", "above_valence_edge_in_hse06_ev": 3.95, "below_conduction_edge_in_hse06_ev": 0.24}, {"from_charge": "+1", "to_charge": "+2", "above_valence_edge_in_hse06_ev": 2.33, "below_conduction_edge_in_hse06_ev": 1.86}, {"from_charge": "0", "to_charge": "+1", "above_valence_edge_in_hse06_ev": 2.77, "below_conduction_edge_in_hse06_ev": 1.41}], "u_by_charge_in_hse06_ev": {"+1": 0.31}, "states_in_hse06": [{"charge": "+2", "unpaired_electrons": 0, "lowest_of_the_charges_tried_at_fermi_levels": "below 3.21 eV", "formation_energy_in_r2scan_ev": -0.84, "correction_included_in_hse06_ev": 0.33, "bonds_of_the_added_W": "O at 1.87, O at 1.94, O at 1.98, O at 1.98, O at 1.99, O at 2.00, O at 2.00 Å", "unpaired_electrons_tried_in_either_method": [0], "starts": {"HSE06": 1, "r²SCAN": 6}, "largest_force_ev_per_angstrom": 0.033, "relaxed_positions_of_atoms_that_moved_over_0.15_angstrom": {"O19": [4.8, 2.78, 0.63], "O26": [4.67, 3.66, 3.78], "O28": [6.47, 1.04, 0.3], "O34": [6.11, 7.93, 0.78], "O36": [2.41, 8.63, 2.46], "O38": [1.77, 10.9, 2.33], "O56": [6.44, 2.06, 2.88], "O58": [3.6, 1.59, 4.03], "O62": [5.87, 3.49, 5.8], "O64": [5.02, 8.81, 2.79], "O70": [4.91, 1.26, 6.21], "Ti94": [3.4, 10.15, 2.98], "Ti106": [5.57, 7.14, 2.48], "Ti107": [6.04, 9.82, 1.2], "W108": [5.49, 2.05, 4.5]}}, {"charge": "+1", "unpaired_electrons": 1, "carriers": "on or beside the defect", "lowest_of_the_charges_tried_at_fermi_levels": "above 3.21 eV and below 3.52 eV", "formation_energy_in_r2scan_ev": 1.69, "correction_included_in_hse06_ev": 0.14, "bonds_of_the_added_W": "O at 1.96, O at 1.96, O at 1.96, O at 1.99, O at 2.01, O at 2.02, O at 2.22 Å", "atoms_with_most_spin": [{"atom": "W108", "spin": 0.67}], "unpaired_electrons_tried_in_either_method": [1], "starts": {"HSE06": 1, "r²SCAN": 8}, "largest_force_ev_per_angstrom": 0.026, "relaxed_positions_of_atoms_that_moved_over_0.15_angstrom": {"O58": [3.5, 1.44, 3.83]}}, {"charge": "0", "unpaired_electrons": 2, "carriers": "on or beside the defect", "formation_energy_in_r2scan_ev": 4.67, "bonds_of_the_added_W": "O at 1.99, O at 2.02, O at 2.03, O at 2.03, O at 2.06, O at 2.10, O at 2.23 Å", "atoms_with_most_spin": [{"atom": "W108", "spin": 1.32}], "other_minima": [{"uncorrected_energy_over_this_in_hse06_ev": 0.25, "unpaired_electrons": 0}], "unpaired_electrons_tried_in_either_method": [0, 2], "starts": {"HSE06": 2, "r²SCAN": 10}, "largest_force_ev_per_angstrom": 0.031, "relaxed_positions_of_atoms_that_moved_over_0.15_angstrom": {"O70": [4.74, 1.2, 6.22], "W108": [5.51, 1.93, 4.5]}}, {"charge": "−1", "unpaired_electrons": 3, "carriers": "some trapped elsewhere in the film", "lowest_of_the_charges_tried_at_fermi_levels": "above 3.52 eV", "formation_energy_in_r2scan_ev": 7.39, "correction_included_in_hse06_ev": -0.06, "bonds_of_the_added_W": "O at 2.00, O at 2.02, O at 2.03, O at 2.03, O at 2.06, O at 2.10, O at 2.21 Å", "atoms_with_most_spin": [{"atom": "W108", "spin": 1.32}, {"atom": "Ti101", "spin": 0.83, "from_the_added_atom_angstrom": 5.1, "bonds": "O at 1.92, O at 1.97, O at 2.06, O at 2.10, O at 2.21, O at 2.22, O at 2.40 Å"}], "other_minima": [{"uncorrected_energy_over_this_in_hse06_ev": 0.22, "unpaired_electrons": 1}, {"uncorrected_energy_over_this_in_hse06_ev": 0.53, "unpaired_electrons": 1}], "unpaired_electrons_tried_in_either_method": [1, 3], "starts": {"HSE06": 4, "r²SCAN": 12}, "largest_force_ev_per_angstrom": 0.014, "relaxed_positions_of_atoms_that_moved_over_0.15_angstrom": {"O58": [3.49, 1.41, 3.79], "O70": [4.74, 1.19, 6.22], "W108": [5.52, 1.93, 4.49]}}]}